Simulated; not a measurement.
{"formula": "Mn3Ta2O8", "space_group": "I4_1/a", "property": "relaxed structure and ground state", "method": {"name": "r²SCAN0", "program": "dft", "in_general": "The crystal is relaxed with density functional theory in a plane-wave PAW code, using r²SCAN0, a hybrid of r²SCAN with a quarter of exact exchange, with spin. DFT starts from a learned potential's guess (PET-MAD or PET-OMat) where that lies near the starting structure, and from the starting structure too where the guess goes far. A few collinear magnetic orders are tried wherever a moment survives, and the relaxation keeps the starting symmetry unless such an order lowers it. All this is at 0 K, for perfectly ordered crystals, without zero-point energy, spin–orbit coupling, a Hubbard U or long-range dispersion forces. Here r²SCAN relaxes each crystal first and searches its magnetic orders. r²SCAN0 then relaxes it again on a coarser k-mesh, and its energy is corrected to the usual mesh by the change that r²SCAN shows between the two. In HSE06, where we tested it, that leaves an error of about 2 meV per atom in an insulator, and up to 20 in a metal. Where both functionals give a crystal no moments and a gap of over 0.15 eV, and r²SCAN shows that the coarser mesh displaces its structure, that is corrected in the same way."}, "structure": {"origin_choice": 2, "cell": {"a": 11.212, "c": 9.77}, "sites": [["Mn", "4a", 0, 0.25, 0.125], ["Mn", "4b", 0, 0.25, 0.625], ["Mn", "16f", 0.1157, 0.0439, 0.4076], ["Ta", "16f", 0.0759, 0.0545, 0.8702], ["O", "16f", 0.0373, 0.397, 0.0194], ["O", "16f", 0.0506, 0.3782, 0.4658], ["O", "16f", 0.062, 0.4476, 0.7533], ["O", "16f", 0.1777, 0.461, 0.2457]], "relaxed_in": "r²SCAN0", "starting_structure": "a measured one from the Crystallography Open Database", "before_relaxation": {"space_group": "I4_1/a", "origin_choice": 2, "cell": {"a": 11.213, "c": 9.772}, "sites": [["Mn", "4a", 0, 0.25, 0.125], ["Mn", "4b", 0, 0.25, 0.625], ["Mn", "16f", 0.1206, 0.0479, 0.4031], ["Ta", "16f", 0.0776, 0.0562, 0.8703], ["O", "16f", 0.0371, 0.3971, 0.0187], ["O", "16f", 0.0491, 0.379, 0.4598], ["O", "16f", 0.0589, 0.4478, 0.7507], ["O", "16f", 0.1828, 0.4632, 0.2421]]}}, "values": {"volume_Å3_per_atom": 11.81, "density_g_per_cm3": 7.08, "formation_energy_eV_per_atom": -2.727, "band_gap_eV": 5.07, "least_direct_gap_eV": 5.09, "magnetic_order": "antiferromagnetic", "net_spin_moment_μB_per_formula_unit": 0.0, "largest_atomic_spin_moment_μB": 4.33}, "measured": ["Measured at 100 K: a = 11.213 Å and c = 9.772 Å (Rickert et al., Inorganic Chemistry, 2015; COD 4343261). The relaxed volume is the same. In the measured cell, the relaxed fractional coordinates put every atom within 0.09 Å of its measured place."], "notes_on_the_results": {"notes": ["Relaxed Mn₃Ta₂O₈: space group I4_1/a, 52 atoms in the primitive cell, 11.81 Å³ per atom, 7.08 g/cm³", "Neighbours: Mn1 has 4 O at 1.99 Å [MnO₄ tetrahedron, angles 106 to 118°]. Mn2 has 8 O (4 at 2.19 and 4 at 2.64 Å). Mn3 has 7 O at 2.00 to 2.76 Å. Ta has 6 O (3 at 1.92, 2 at 2.01 and 1 at 2.11 Å) [TaO₆ octahedron, uneven bonds, angles 74 to 106°]. O1 has 2 Mn at 1.99 and 2.59 Å and 2 Ta at 2.01 and 2.11 Å. O2 has 1 Ta at 1.92 Å and 3 Mn (1 at 2.14, 1 at 2.19 and 1 at 2.35 Å). O3 has 1 Ta at 1.92 Å and 3 Mn (1 at 2.00, 1 at 2.05 and 1 at 2.64 Å). O4 has 2 Ta at 1.92 and 2.01 Å (149° apart) and 2 Mn at 2.52 and 2.76 Å. The shortest Ta–Ta distance is 3.29 Å, Mn–Ta 3.30 Å and Mn–Mn 3.31 Å.", "Formation energy: −2.727 eV per atom, from antiferromagnetic δ-Mn (space group Im-3m, not its usual form), bcc Ta (space group Im-3m) and O₂ molecules.", "Magnetism: antiferromagnetic, with no net moment. Spins are opposed in all of the Mn3–Mn3 pairs at 3.31 Å and in all of the Mn2–Mn3 pairs at 3.40 Å. The moments within atomic spheres, whose radii are about 0.4 of each atom's shortest bond and so grow with it, are Mn1 ±4.02, Mn2 ±4.33, Mn3 ±4.11, O1 ±0.05 μB. r²SCAN searched the magnetic orders from 53 collinear starts, and its best with opposed spins was then relaxed in r²SCAN0, as were parallel spins. In r²SCAN0 it lies 16.6 meV per Mn below them. In r²SCAN itself, the best order with opposed spins lies 36 meV per Mn below parallel spins.", "r²SCAN had relaxed the crystal to 11.89 Å³ per atom.", "Band gap (r²SCAN0): 5.07 eV, indirect, from the zone-boundary point k = (0.5, 0.5, 0.5) to Γ. The least direct gap is 5.09 eV, at Γ. On this structure r²SCAN's gap is 2.42 eV, and its least direct gap is 2.43 eV. Here k is in the reciprocal axes of the conventional cell."]}, "run_times": {"this_calculation": ["The learned potential PET-OMat, first guess at the structure, which DFT may not use (52 atoms): 11 s on 4 vCPUs (Intel Xeon).", "r²SCAN single point, 59 runs (52 atoms, spin-polarised): from 9 s to 81 s (both of those: 16 k-points, light settings) on 16 vCPUs, summing to 27 min.", "r²SCAN single point, 2 runs (52 atoms, 2×2×2 k-mesh, spin-polarised): 26 to 29 s each on 4 vCPUs (Intel Xeon).", "r²SCAN relaxation, 3 runs (52 atoms, 3×3×3 k-mesh, spin-polarised): from 30 s (7 steps) to 3.0 min (10 steps) on 16 vCPUs, summing to 4.5 min.", "r²SCAN0 single point, 2 runs (52 atoms, 2×2×2 k-mesh, spin-polarised): 38 to 76 s each on 32 vCPUs (AMD EPYC).", "PBEsol+U single point, 2 runs (52 atoms, 4 k-points, spin-polarised): 1.7 to 2.0 min each on 4 vCPUs (Intel Xeon).", "r²SCAN0 single point, 2 runs (52 atoms, 2×2×2 k-mesh, spin-polarised): 3.1 to 10 min each on 32 vCPUs.", "r²SCAN0 relaxation, 2 runs (52 atoms, 2×2×2 k-mesh, spin-polarised): 97 s (6 steps) and 2.4 min (7 steps) on 32 vCPUs (AMD EPYC).", "r²SCAN single point with band energies, 2 runs (52 atoms, 4×4×4 k-mesh, spin-polarised): 63 s (bands at 27 k-points) and 2.7 min (bands at 22 k-points) on 16 vCPUs.", "r²SCAN0 single point with band energies (52 atoms, 16 k-points, bands at 1 k-point, spin-polarised): 2.8 min on 32 vCPUs (AMD EPYC).", "Together these used 21 vCPU-hours."]}}